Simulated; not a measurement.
{"formula": "CuInTeO6", "space_group": "P4_2nm", "property": "electric field gradients and quadrupole couplings", "method": {"name": "r²SCAN", "program": "dft", "known_error": "In our tests on 74 crystals, none a known magnet or with a U, 83 quadrupole couplings lay typically 10% from the measured ones, but small ones can be far off, and in four salts with nearly degenerate d orbitals Fe's Mössbauer splittings were mostly 1.6 to 3 times too large."}, "notes": ["The gradients are for atoms at rest. Vzz is the tensor's principal value of largest size. A coupling is the size of eQVzz/h, for the isotope's tabulated quadrupole moment Q (Stone, IAEA, INDC(NDS)-0833, 2021). A site's number counts its element's sites in the structure's order.", "Spin–orbit coupling is left out, which can move the gradients at and beside In and Te. In our tests it moved some heavy elements' by next to nothing, and Bi's in Bi₂Se₃ by over half.", "The gradients are those of the magnetic state, whose order, uneven filling of the orbitals or slight distortion can give a site a gradient or an asymmetry that the structure's symmetry forbids. Where it makes a site's atoms differ, the largest is given. An NQR line leaves out the hyperfine field of that order, which would split it.", "The remaining notes are on the crystal's structure and ground state.", "r²SCAN can choose the wrong magnetic order, or give one to a crystal that really has none."], "caution": "Some of these results are doubtful; see the notes after them.", "values": {"sites": {"Cu": {"Vzz_1e21_V_per_m2": 1.04, "asymmetry": 0.27, "Vzz_axis": "at right angles to c (towards a neighbouring O)", "isotope": "63Cu", "quadrupole_coupling_size_MHz": 5.51, "highest_NQR_line_MHz": 2.79}, "In": {"Vzz_1e21_V_per_m2": 5.31, "asymmetry": 0.42, "isotope": "115In", "quadrupole_coupling_size_MHz": 99.1, "highest_NQR_line_MHz": 16.3}, "Te": {"Vzz_1e21_V_per_m2": -2.74, "asymmetry": 0.2}, "O1": {"Vzz_1e21_V_per_m2": -12.3, "asymmetry": 0.67, "isotope": "17O", "quadrupole_coupling_size_MHz": 7.6, "highest_NQR_line_MHz": 2.12}, "O2": {"Vzz_1e21_V_per_m2": -14.1, "asymmetry": 0.8, "isotope": "17O", "quadrupole_coupling_size_MHz": 8.76, "highest_NQR_line_MHz": 2.39}, "O3": {"Vzz_1e21_V_per_m2": -12.9, "asymmetry": 0.92, "isotope": "17O", "quadrupole_coupling_size_MHz": 8.02, "highest_NQR_line_MHz": 2.15}}}, "structure": {"cell": {"a": 4.68, "c": 9.326}, "sites": [["Cu", "2a", 0, 0, 0], ["In", "2a", 0, 0, 0.3312], ["Te", "2a", 0, 0, 0.6653], ["O", "4c", 0.1809, 0.1809, 0.8282], ["O", "4c", 0.1983, 0.1983, 0.5132], ["O", "4c", 0.2072, 0.2072, 0.1583]], "relaxed_in": "r²SCAN", "starting_structure": "a calculated one from the Alexandria database"}, "ground_state": {"method": "r²SCAN", "program": "dft", "energy_above_hull_meV_per_atom": 61, "magnetic_order": "antiferromagnetic"}, "notes_on_the_results": {"notes": ["By Löwdin's projections, Cu's d orbitals hold 8.98 electrons, and dxy + dx²−y² − (dxz + dyz)/2 − dz² is +0.03, with z along the axis of Vzz. These counts move charge from anions to cations, so they compare only between sites with like neighbours, and to about 0.03 electron. A positive imbalance makes Vzz more positive, but uneven p orbitals, which aren't counted, often outweigh it.", "Where the asymmetry is near 1, Vzz's sign and axis say little.", "The remaining notes are on the crystal's structure and ground state.", "Without a U, the gap in r²SCAN of a compound with moments on an open d shell can be several times too narrow."]}, "run_times": {"this_property": ["r²SCAN single point with electric field gradients (36 atoms, 90 k-points, spin-polarised): 72 s on 16 vCPUs (AMD EPYC).", "r²SCAN single point (36 atoms, 90 k-points, spin-polarised): 2.1 min on 16 vCPUs (AMD EPYC).", "Together these used 53 vCPU-minutes."]}}